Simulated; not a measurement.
{"formula": "Ca3MoN4", "space_group": "Pmn2_1", "property": "elastic stiffness", "method": {"name": "r²SCAN, from the stresses under strains of about 1% with the atoms relaxed, at 0 K", "program": "dft", "known_error": "In our tests of r²SCAN on semiconductors and insulators without moments, the bulk modulus was typically 6% from the measured one (167 crystals), and the shear modulus 4%, mostly too high (57)."}, "notes": ["The constants are the independent ones, in Voigt's notation, with x along a and y in the plane of a and b.", "The first three moduli are a polycrystal's, as Hill's means of Reuss's and Voigt's bounds, and they give the sound speeds and the Debye temperature. The hydrostatic bulk modulus is a single crystal's, in the limit of zero pressure. The minimum conductivity is Cahill's estimate of what vibrations alone would carry in the same solid fully disordered, at high temperature, and isn't the crystal's.", "An elastically stable crystal can still have unstable vibrations.", "The remaining notes are on the crystal's structure and ground state.", "The gap in r²SCAN is typically 20 to 30% too narrow, by our tests."], "caution": "Some of these results are doubtful; see the notes after them.", "values": {"bulk_modulus_GPa": 88.2, "shear_modulus_GPa": 30.5, "young_modulus_GPa": 82.0, "poisson_ratio": 0.35, "elastically_stable": true, "elastic_constants_GPa": {"C11": 145, "C12": 102, "C13": 68.6, "C22": 148, "C23": 66.2, "C33": 86.5, "C44": 58.7, "C55": 62.3, "C66": 12.9}, "density_g_per_cm3": 3.46, "hydrostatic_bulk_modulus_GPa": 81.7, "bulk_modulus_bounds_GPa": [81.7, 94.7], "shear_modulus_bounds_GPa": [24.7, 36.2], "universal_anisotropy_index": 2.5, "bulk_over_shear_modulus": 2.89, "young_moduli_along_x_y_z_GPa": [65.0, 69.8, 49.8], "linear_compressibilities_along_x_y_z_per_TPa": [1.34, 1.74, 9.17], "longitudinal_sound_speed_km_per_s": 6.1, "transverse_sound_speed_km_per_s": 2.97, "mean_sound_speed_km_per_s": 3.34, "debye_temperature_K": 391, "minimum_lattice_thermal_conductivity_W_per_m_K": 1.0}, "structure": {"cell": {"a": 7.644, "b": 6.61, "c": 5.173}, "sites": [["Ca", "2a", 0, 0.1512, 0], ["Ca", "4b", 0.2436, 0.3276, 0.5], ["Mo", "2a", 0, 0.8241, 0.4552], ["N", "2a", 0, 0.1041, 0.5291], ["N", "2a", 0, 0.8205, 0.1031], ["N", "4b", 0.2113, 0.6876, 0.5335]], "relaxed_in": "r²SCAN", "starting_structure": "a calculated one from the Open Quantum Materials Database"}, "ground_state": {"method": "r²SCAN", "program": "dft", "energy_above_hull_meV_per_atom": 0, "magnetic_order": "none"}, "notes_on_the_results": {"notes": ["The crystal is so anisotropic that its polycrystal's shear modulus, and what follows from that, is only a rough guide."]}, "run_times": {"this_property": ["r²SCAN relaxation in a fixed cell for the elastic constants, 7 runs (16 atoms, 72 k-points): from 10 s (1 step) to 24 s (5 steps) on 16 vCPUs (AMD EPYC), summing to 2.2 min."]}}